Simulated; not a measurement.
{"formula": "VMo2Ge", "space_group": "P4_2/mmc", "property": "Bader charges", "method": {"name": "r²SCAN, with Bader's analysis of the density", "program": "our DFT code", "known_error": "In our tests on over 100 crystals, our DFT code's and VASP's mean charges of an element differed by 0.01 e in the median, and by about 0.3 e at most, in perchlorates, where our DFT code's match a calculation with all the electrons."}, "notes": ["A Bader charge is not an oxidation state: in a salt it's usually smaller, and in an alloy it also counts how the atoms share the space.", "Our own script averages the atoms' charges, and gives any maximum of the density on a bond between two like atoms of a non-metal or metalloid to those atoms.", "Electrons between the atoms, as in an electride, count as an atom's unless the density has a maximum there."], "caution": "The crystal's structure or ground state is in some doubt; see the notes after the results.", "values": {"mean_charges_e": {"V": 0.71, "Mo": 0.06, "Ge": -0.82}, "mean_basin_volumes_Å3": {"V": 11.1, "Mo": 15.4, "Ge": 16.1}}, "structure": {"cell": {"a": 4.91, "c": 4.806}, "sites": [["V", "2e", 0, 0, 0.25], ["Mo", "4k", 0.2489, 0.5, 0.5], ["Ge", "2c", 0, 0.5, 0]], "relaxed_in": "r²SCAN", "starting_structure": "a calculated one from the Open Quantum Materials Database"}, "ground_state": {"method": "r²SCAN", "program": "our DFT code", "energy_above_hull_meV_per_atom": 25, "magnetic_order": "antiferromagnetic", "kind_of_order_is_decided_in_this_method": false}, "notes_on_the_results": {"notes": ["The remaining notes are on the crystal's structure and ground state.", "The magnetic order is undecided, since the lowest states are too close to rank with confidence. Only some starts reach its moments, and DFT often gives such a metal moments that the real one lacks, so this one's may not be real."]}, "run_times": {"this_property": ["Our DFT code, r²SCAN single point with Bader charges (16 atoms, 350 k-points, spin-polarised): 43 s on 16 vCPUs (AMD EPYC)."]}}